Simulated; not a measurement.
{"formula": "VSe5", "space_group": "Cmcm", "property": "relaxed structure and formation energy", "method": {"name": "r²SCAN+rVV10", "program": "dft", "known_error": "On layered crystals in our tests, it missed measured formation enthalpies by 0.08 eV per atom and volumes by 1.9% on average. Its competing phases and elements may have used any of our builds. Put on one zero, their energies agreed within 0.13 meV per atom in nine of ten, but about one magnetic run in fifty ended in another state."}, "notes": ["A learned potential took the relaxation's first steps, and DFT finished it. No distortion of lower symmetry was looked for, except any that an order of spins or orbitals brings, so the crystal may be unstable against one.", "The hull is built from a list of measured and predicted phases of these elements, in the same method. Most of those were relaxed by a learned potential and then loosely by DFT, which in a few left the potential's cell as it was.", "In our tests the cohesive energies of 22 transition metals missed by 0.4 eV per atom on average, and a compound carries its elements' errors in proportion.", "A label such as Se1 counts that element's sites, in the structure's order.", "The formation energy is relative to bcc V and trigonal Se.", "Our list of phases has no other structure of this formula, so none was compared.", "r²SCAN+rVV10 can give a metal moments that are too large, or that the real one lacks, and can choose the wrong order."], "caution": "Some of these results are doubtful; see the notes after them.", "structure": {"cell": {"a": 3.553, "b": 13.451, "c": 11.98}, "sites": [["V", "4c", 0, 0.1847, 0.25], ["Se", "4c", 0, 0.8238, 0.25], ["Se", "8f", 0, 0.2842, 0.0661], ["Se", "8f", 0, 0.4289, 0.6546]], "relaxed_in": "r²SCAN+rVV10", "before_relaxation": {"source": "a calculated one from the Alexandria database", "space_group": "Cmcm", "cell": {"a": 3.615, "b": 15.061, "c": 12.07}, "sites": [["V", "4c", 0, 0.1897, 0.25], ["Se", "4c", 0, 0.8139, 0.25], ["Se", "8f", 0, 0.2796, 0.0672], ["Se", "8f", 0, 0.4102, 0.6543]]}}, "values": {"formation_energy_eV_per_atom": -0.417, "energy_above_hull_meV_per_atom": 15, "cohesive_energy_eV_per_atom": 3.49, "band_gap_eV": 0.0, "states_at_fermi_level_per_eV_per_atom": 0.02, "unenhanced_sommerfeld_coefficient_mJ_per_K2_per_mol_of_atoms": 0.06, "density_g_per_cm3": 5.17, "volume_Å3_per_atom": 23.86, "magnetic_order": "antiferromagnetic", "kind_of_order_is_decided_in_this_method": true, "net_moment_μB_per_formula_unit": 0.0, "dimensions_of_bonding": 2, "is_polar": false, "nearest_neighbours_Å": {"Se–Se": 2.29, "V–Se": 2.58}, "neighbours": {"V": "8 Se (4 at 2.58 and 4 at 2.61 Å)", "Se1": "2 V at 2.58 Å (87° apart) and 4 Se at 2.88 Å", "Se2": "4 Se (2 at 2.55 and 2 at 2.88 Å) and 1 V at 2.58 Å", "Se3": "1 Se at 2.29 Å and 2 V at 2.61 Å"}, "shortest_distances_of_other_pairs_Å": {"V–V": 3.55}, "lowest_mixture_of_other_formulas": [{"formula": "V2Se9", "space_group": "C2/c", "share_of_atoms": 0.917, "formation_energy_eV_per_atom": -0.471, "structure_is_from": "the Materials Project"}, {"formula": "Se", "share_of_atoms": 0.083}], "energy_above_that_mixture_meV_per_atom": 15}, "notes_on_the_results": {"notes": ["The states at the Fermi level are averaged over about 0.1 eV. Its bands overlap so little that this average may be what gives it most of them, so they and the Sommerfeld coefficient are only rough.", "Through its 8 Se, V shares faces with 2 V.", "The strongest bonds, judged by their lengths, form layers, and the shortest contact between those is Se–Se at 3.94 Å.", "In its magnetic order, a distortion shifts atoms by up to 0.02 Å, which is averaged out in the structure that is given.", "It has no gap, as the valence and conduction bands overlap, by at least 0.03 eV.", "Its bands, in r²SCAN+rVV10, touch or overlap only slightly, and that functional can close a real gap."]}, "run_times": {"relaxation_and_ground_state": ["The learned potential PET-OMat, first guess at the structure, which DFT may not use (12 atoms): 10 s on 4 vCPUs (Intel Xeon).", "r²SCAN+rVV10 single point, 9 runs (12 atoms): from 19 s (160 k-points, spin-polarised, light settings) to 76 s (180 k-points, spin-polarised, light settings) on 4 vCPUs, summing to 6.1 min.", "r²SCAN+rVV10 single point, 9 runs (spin-polarised, light settings): from 3 s (24 atoms, 80 k-points) to 6 s (48 atoms, 80 k-points) on one H100 GPU, summing to 34 s.", "r²SCAN+rVV10 single point (24 atoms, 96 k-points, spin-polarised, light settings): 17 s on 16 vCPUs (AMD EPYC).", "r²SCAN+rVV10 relaxation, 6 runs (spin-polarised): from 4 s (12 atoms, 768 k-points, 2 steps) to 23 s (48 atoms, 192 k-points, 6 steps) on one H100 GPU, summing to 57 s.", "r²SCAN+rVV10 relaxation (12 atoms, 180 k-points, spin-polarised, 5 steps): 1.9 min on 4 vCPUs (Intel Xeon Platinum 8488C).", "r²SCAN+rVV10 relaxation, 2 runs (spin-polarised): 2.1 min (24 atoms, 384 k-points, 4 steps) and 3.1 min (12 atoms, 768 k-points, 5 steps) on 16 vCPUs (AMD EPYC).", "r²SCAN+rVV10 single point with band energies, 3 runs (48 atoms, 192 k-points, spin-polarised): from 12 s (bands at 75 k-points) to 15 s (bands at 128 k-points) on one H100 GPU, summing to 40 s.", "Together these used 2.0 vCPU-hours and 2.2 min of an H100."]}}